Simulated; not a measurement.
{"formula": "Mg12Pd5Ga2", "space_group": "C2/m", "property": "electric field gradients and quadrupole couplings", "method": {"name": "r²SCAN", "program": "our DFT code", "known_error": "In our tests on 74 crystals, 83 quadrupole couplings of various elements lay typically 10% from the measured ones, and within 25% four times in five, though small ones can be far off."}, "notes": ["The gradients are for atoms at rest. Vzz is the tensor's principal value of largest size. A coupling is the size of eQVzz/h, for the isotope's tabulated quadrupole moment Q (Stone, IAEA, INDC(NDS)-0833, 2021). A site's number counts its element's sites in the structure's order."], "caution": "Some of these results are doubtful; see the notes after them.", "structure": {"cell": {"a": 11.06, "b": 8.975, "c": 7.251, "beta": 100.08}, "sites": [["Mg", "4i", 0.1096, 0, 0.6578], ["Mg", "4i", 0.4036, 0, 0.7559], ["Mg", "8j", 0.11, 0.2662, 0.8935], ["Mg", "8j", 0.1715, 0.1647, 0.2925], ["Pd", "2a", 0, 0, 0], ["Pd", "4i", 0.2482, 0, 0.9965], ["Pd", "4i", 0.3772, 0, 0.3749], ["Ga", "4h", 0, 0.273, 0.5]], "relaxed_in": "r²SCAN", "starting_structure": "a calculated one from the Alexandria database"}, "values": {"sites": {"Mg1": {"Vzz_1e21_V_per_m2": -1.52, "asymmetry": 0.24, "isotope": "25Mg", "quadrupole_coupling_size_MHz": 7.31, "highest_NQR_line_MHz": 2.17}, "Mg2": {"Vzz_1e21_V_per_m2": -2.0, "asymmetry": 0.08, "isotope": "25Mg", "quadrupole_coupling_size_MHz": 9.65, "highest_NQR_line_MHz": 2.89}, "Mg3": {"Vzz_1e21_V_per_m2": -1.51, "asymmetry": 0.75, "isotope": "25Mg", "quadrupole_coupling_size_MHz": 7.25, "highest_NQR_line_MHz": 2.0}, "Mg4": {"Vzz_1e21_V_per_m2": -1.54, "asymmetry": 0.8, "isotope": "25Mg", "quadrupole_coupling_size_MHz": 7.4, "highest_NQR_line_MHz": 2.02}, "Pd1": {"Vzz_1e21_V_per_m2": -10.7, "asymmetry": 0.02, "isotope": "105Pd", "quadrupole_coupling_size_MHz": 170, "highest_NQR_line_MHz": 51.0}, "Pd2": {"Vzz_1e21_V_per_m2": 6.93, "asymmetry": 0.71, "isotope": "105Pd", "quadrupole_coupling_size_MHz": 111, "highest_NQR_line_MHz": 30.7}, "Pd3": {"Vzz_1e21_V_per_m2": -5.52, "asymmetry": 0.82, "isotope": "105Pd", "quadrupole_coupling_size_MHz": 88.1, "highest_NQR_line_MHz": 24.0}, "Ga": {"Vzz_1e21_V_per_m2": -4.76, "asymmetry": 0.22, "Vzz_axis": "along b", "isotope": "69Ga", "quadrupole_coupling_size_MHz": 19.7, "highest_NQR_line_MHz": 9.92}}}, "ground_state": {"method": "r²SCAN", "program": "our DFT code", "energy_above_hull_meV_per_atom": 61, "magnetic_order": "none"}, "notes_on_the_results": {"notes": ["By Löwdin's projections, Ga's p orbital along the axis of Vzz holds 1.22 electrons, and the two across it 1.19 each on average. These counts move charge from anions to cations, so they compare only between sites with like neighbours, and to about 0.03 electron. In our tests an imbalance of under 0.2 electron followed the gradient poorly.", "The gradient at Pd1, Pd2 and Pd3 is what is left of large parts that cancel. In our repeats of gradients over 0.3 × 10²¹ V/m² that passed our other checks, our DFT code's and VASP's sizes differed by over a quarter at 3 of 36 sites of Pd and 12 of 55 of Pt.", "At Mg1, Mg2, Mg3, Mg4, Pd1, Pd2 and Pd3, a coarser mesh of k-points may change the gradient by up to a quarter, or by 0.04 × 10²¹ V/m² where it is small.", "Where the asymmetry is near 1, Vzz's sign and axis say little."]}, "run_times": {"this_property": ["Our DFT code, r²SCAN single point with electric field gradients, 2 runs (19 atoms): 28 s (288 k-points) and 61 s (576 k-points) on 16 vCPUs (Intel Xeon).", "Our DFT code, r²SCAN single point (19 atoms, 288 k-points): 61 s on 16 vCPUs (Intel Xeon).", "Together these used 40 vCPU-minutes."]}}